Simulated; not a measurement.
{"formula": "MgAl10O16", "space_group": "R3m", "property": "lattice thermal conductivity", "of": {"temperature_K": 300}, "method": {"name": "the phonons' Boltzmann equation with three-phonon, four-phonon and isotope scattering, and wave-like tunnelling between branches, on forces from r²SCAN", "program": "The DFT code, phono3py 4.13 and FourPhonon 1.3, with our own scripts for the force constants", "known_error": "In our test of r²SCAN near 300 K on 44 crystals that are bonded in three dimensions, it lay typically 13% above single crystals' measured values and 50% above polycrystals', and one in ten was off by a factor of 2."}, "notes": ["The crystal is taken as perfectly ordered, and any mixing of its elements on one kind of site, as in a solid solution, would usually lower the conductivity, and greatly if their masses differ widely.", "The conductivity is a mean over directions, for the perfect lattice as it is at 0 K, whether or not that survives to this temperature.", "The force constants were fitted to the forces in 52 randomly displaced supercells, with Born charges found by perturbation theory with r²SCAN.", "The strongest bonds set the cubic forces' share, which says little of a loosely held atom.", "The carriers' medians are weighted by the heat that each mode carries, and that of the free path needn't be the product of the other two. These medians follow whichever modes still carry the heat, so more scattering can raise them.", "Branches are counted from the lowest at each wavevector.", "The phonons' mesh has 225 wavevectors, and a listed mode's share of the heat is that of all its equivalent wavevectors together. The modes nearest Γ also stand for the longer waves that the mesh misses, so their shares, and those of the lowest frequencies, depend on the mesh.", "Tunnelling between branches is in the conductivity, and is left out of the shares of the heat and of the medians.", "The grains' walls are taken to scatter every phonon. The values by axis within one grain have the bulk crystal's tunnelling.", "But for a few atoms, the crystal's cell is nearly 2 copies of a smaller one.", "The smaller cell's bands and phonon branches are folded into this one's zone, so a gap may be direct, or a state or mode lie at Γ, only by that folding.", "An element's sites are numbered in the order in which the structure lists them.", "Wavevectors q are in the reciprocal axes of the conventional cell.", "The remaining notes are on the crystal's structure and ground state.", "The gap in r²SCAN is typically 20 to 30% too narrow, by our tests."], "structure": {"cell": {"a": 5.659, "c": 27.115}, "sites": [["Mg", "3a", 0, 0, 0.0002], ["Al", "3a", 0, 0, 0.1186], ["Al", "3a", 0, 0, 0.3121], ["Al", "3a", 0, 0, 0.5], ["Al", "3a", 0, 0, 0.6207], ["Al", "9b", 0.1613, 0.8387, 0.8894], ["Al", "9b", 0.168, 0.832, 0.3964], ["O", "3a", 0, 0, 0.1873], ["O", "3a", 0, 0, 0.4343], ["O", "3a", 0, 0, 0.6873], ["O", "3a", 0, 0, 0.9275], ["O", "9b", 0.1542, 0.8458, 0.2675], ["O", "9b", 0.1654, 0.8346, 0.7625], ["O", "9b", 0.1659, 0.8341, 0.5236], ["O", "9b", 0.1871, 0.8129, 0.0214]], "relaxed_in": "r²SCAN", "starting_structure": "a calculated one from the Materials Project"}, "values": {"conductivity_W_per_m_K": 26, "conductivity_by_axis_W_per_m_K": {"a": 26, "b": 26, "c": 25}, "isotopically_pure_conductivity_W_per_m_K": 26, "conductivity_in_100_nm_grains_W_per_m_K": 13, "conductivity_by_axis_within_one_100_nm_grain_W_per_m_K": {"a": 15, "b": 15, "c": 9.7}, "frequency_below_which_heat_is_carried_in_100_nm_grains_cm-1": {"50%": 150, "90%": 284}, "percent_of_heat_by_the_lowest_three_branches_in_100_nm_grains": 64, "lattice_thermal_diffusivity_mm2_per_s": 9.0, "isochoric_heat_capacity_MJ_per_m3_K": 2.86, "heat_carriers": {"median_free_path_nm": 100, "median_speed_km_per_s": 5.8, "median_lifetime_ps": 14, "percent_of_heat_capacity_that_carries_half_the_heat": 0.79}, "frequency_below_which_heat_is_carried_cm-1": {"50%": 121, "90%": 220}, "percent_of_heat_by_frequency_cm-1": {"0 to 50": 11, "50 to 100": 30, "100 to 150": 25, "150 to 200": 22, "200 to 250": 4, "250 to 300": 4, "over 300": 4}, "percent_of_heat_by_branch": {"1": 26, "2": 31, "3": 20, "4": 6, "5": 7, "6": 2, "7 to 81": 8}, "modes_that_carry_the_most_heat": [{"branch": 3, "at": "q = (0, 0, 1/3)", "equivalent_wavevectors": 2, "frequency_cm-1": 42, "speed_km_per_s": 10, "lifetime_ps": 160, "percent_of_heat": 4.7}, {"branch": 1, "at": "q = (1/5, 0, 1/3)", "equivalent_wavevectors": 6, "frequency_cm-1": 80, "speed_km_per_s": 6.3, "lifetime_ps": 32, "percent_of_heat": 4.5}, {"branch": 3, "at": "q = (1/5, 0, 0)", "equivalent_wavevectors": 6, "frequency_cm-1": 142, "speed_km_per_s": 9.9, "lifetime_ps": 10, "percent_of_heat": 3.9}, {"branch": 1, "at": "q = (1/5, 0, 2/3)", "equivalent_wavevectors": 6, "frequency_cm-1": 98, "speed_km_per_s": 6.0, "lifetime_ps": 37, "percent_of_heat": 3.9}, {"branch": 3, "at": "q = (0, 1/5, 1/3)", "equivalent_wavevectors": 6, "frequency_cm-1": 150, "speed_km_per_s": 9.6, "lifetime_ps": 11, "percent_of_heat": 3.7}, {"branch": 2, "at": "q = (1/5, 0, 1/3)", "equivalent_wavevectors": 6, "frequency_cm-1": 92, "speed_km_per_s": 6.2, "lifetime_ps": 25, "percent_of_heat": 3.4}, {"branch": 2, "at": "q = (1/5, 0, 0)", "equivalent_wavevectors": 6, "frequency_cm-1": 83, "speed_km_per_s": 6.1, "lifetime_ps": 21, "percent_of_heat": 3.1}, {"branch": 1, "at": "q = (1/5, 0, 0)", "equivalent_wavevectors": 6, "frequency_cm-1": 67, "speed_km_per_s": 5.3, "lifetime_ps": 27, "percent_of_heat": 3.1}], "heat_capacity_weighted_anharmonic_linewidth_percent_of_frequency": 0.81, "cubic_forces_at_classical_thermal_displacements_percent_of_harmonic": 11, "four_phonon_percent_of_heat_carrying_phonons_scattering": 2, "tunnelling_percent_of_conductivity": 6}, "ground_state": {"method": "r²SCAN", "program": "dft", "energy_above_hull_meV_per_atom": 30, "magnetic_order": "none"}, "notes_on_the_results": {"notes": ["The conductivity would be 2% higher without four-phonon scattering, and unchanged in the relaxation-time approximation.", "Our own correction for the longest sound waves, which phono3py's mesh samples poorly, gives 4% of the conductivity.", "Tunnelling isn't calculated again for the mean values without four-phonon scattering, with one isotope of each element and in grains, but is held at 1.5 W/(m K).", "By the fitted force constants, the lowest optical mode at Γ is 142 cm⁻¹, moving the atoms mostly perpendicular to c, with 52% of its kinetic energy on Al (22% on Al5 and 18% on Al6) and 45% on O (15% on O7 and 11% on O6); and the lowest mode of the waves that double the cell, at q = (0, 0, 3/2), is 79 cm⁻¹, moving the atoms mostly perpendicular to c, with 48% of its kinetic energy on Al (15% on Al5 and 14% on Al6) and 46% on O (11% on O8 and 11% on O5).", "A separate calculation of its harmonic spectrum, by frozen waves, found no imaginary mode at its own wavevectors."]}, "run_times": {"this_property": ["Drawing of randomly displaced supercells: 3 s on 4 vCPUs (Intel Xeon).", "r²SCAN single point, 21 runs: from 20 s (81 atoms, 2×2×2 k-mesh) to 65 s (135 atoms, 4 k-points) on 4 vCPUs, summing to 13 min.", "r²SCAN single point, 8 runs (135 atoms): from 3 s (2×2×2 k-mesh) to 3 s (6 k-points) on one H100 GPU, summing to 24 s.", "r²SCAN single point, 27 runs: from 6 s (81 atoms, 6 k-points) to 43 s (135 atoms, 6 k-points) on 16 vCPUs, summing to 5.8 min.", "r²SCAN DFPT permittivity and Born charges with their ground state (27 atoms, 32 k-points, further k-points of its own for the field's response): 43 s on 4 vCPUs (Intel Xeon Platinum 8488C).", "phono3py and FourPhonon, phonon Boltzmann transport with three-phonon scattering and randomly sampled four-phonon processes, after a fit of force constants to given forces (27 atoms, 225 three-phonon q-points): 5.9 min on 16 vCPUs (Intel Xeon).", "Together these used 4.0 vCPU-hours and 24 s of an H100."]}}